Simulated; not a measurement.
{"formula": "C16H10AgClN4O6", "space_group": "P-1", "property": "effective masses", "method": {"name": "r²SCAN+rVV10 without spin–orbit coupling or phonons, as the bare bands' conductivity masses, averaged over each edge's carriers at 300 K", "program": "The DFT code and BoltzTraP2 26.3.1"}, "notes": ["A carrier's mass is the harmonic mean over directions.", "The distance to the next band is the least at one k-point, among the states within 0.1 eV of the edge.", "A density-of-states mass gives the effective density of states at 300 K, and can lie under the conductivity mass where a band isn't parabolic.", "Values are capped at 50 mₑ. A heavier mass is only rough, and the interpolation's noise can make it far too light.", "Coordinates of k are in the reciprocal axes of the conventional cell.", "The remaining notes are on the crystal's structure and ground state.", "r²SCAN+rVV10 puts Cu's and Ag's filled d levels too high, so such a compound's gap is typically 0.6 to 1.1 eV too narrow, and can close."], "caution": "Some of these results are doubtful; see the notes after them.", "values": {"electron_mass_mₑ": 15, "electron_masses_by_direction_mₑ": {"at 9° from [1−10]": 7.8, "at 12° from [11−1]": 19, "at 7° from [111]": 46}, "electron_density_of_states_mass_mₑ": 10, "effective_density_of_conduction_states_at_300_K_per_cm3": 8.4e+20, "conduction_bottom_at": "near k = (0.5, 0.25, 0.42)", "distance_to_the_next_conduction_band_eV": 0.06, "hole_mass_mₑ": "over 50", "hole_masses_by_direction_mₑ": {"at 4° from a": "over 50", "at 8° from the normal to the ac plane": "over 50", "at 14° from c": "over 50"}, "hole_density_of_states_mass_mₑ": 17, "effective_density_of_valence_states_at_300_K_per_cm3": 1.8e+21, "valence_top_at": "zone-boundary point k = (0.5, 0.5, 0)", "distance_to_the_next_valence_band_eV": 0.24}, "structure": {"cell": {"a": 9.059, "b": 9.568, "c": 10.36, "alpha": 69.84, "beta": 78.67, "gamma": 84.4}, "sites": [["Ag", "2i", 0.1238, 0.3605, 0.0768], ["C", "2i", 0.0427, 0.7663, 0.2691], ["C", "2i", 0.046, 0.6854, 0.5165], ["C", "2i", 0.0631, 0.205, 0.468], ["C", "2i", 0.0653, 0.1228, 0.7147], ["C", "2i", 0.0987, 0.6715, 0.3846], ["C", "2i", 0.1056, 0.5857, 0.6364], ["C", "2i", 0.1182, 0.1086, 0.5833], ["C", "2i", 0.1212, 0.0212, 0.8326], ["C", "2i", 0.2553, 0.4183, 0.7423], ["C", "2i", 0.2858, 0.0263, 0.189], ["C", "2i", 0.3775, 0.3089, 0.7569], ["C", "2i", 0.3954, 0.908, 0.2116], ["C", "2i", 0.4315, 0.2507, 0.6494], ["C", "2i", 0.4439, 0.8441, 0.1066], ["C", "2i", 0.4419, 0.2635, 0.8774], ["C", "2i", 0.4555, 0.8587, 0.3349], ["O", "2i", 0.2247, 0.495, 0.614], ["O", "2i", 0.2651, 0.5532, 0.0968], ["O", "2i", 0.3334, 0.7548, 0.6728], ["O", "2i", 0.4187, 0.1587, 0.3782], ["O", "2i", 0.4601, 0.4174, 0.2902], ["O", "2i", 0.4652, 0.7288, 0.8567], ["N", "2i", 0.0643, 0.5654, 0.7693], ["N", "2i", 0.1607, 0.4568, 0.8378], ["N", "2i", 0.1673, 0.9373, 0.9274], ["N", "2i", 0.1986, 0.1244, 0.1659], ["H", "2i", 0.0848, 0.757, 0.1669], ["H", "2i", 0.1042, 0.1944, 0.3663], ["H", "2i", 0.1842, 0.5875, 0.3719], ["H", "2i", 0.2021, 0.0226, 0.5732], ["H", "2i", 0.3202, 0.617, 0.0092], ["H", "2i", 0.3405, 0.5102, 0.1561], ["H", "2i", 0.3838, 0.2888, 0.5548], ["H", "2i", 0.3907, 0.8781, 0.0153], ["H", "2i", 0.4053, 0.3148, 0.957], ["H", "2i", 0.4164, 0.9071, 0.4159], ["Cl", "2i", 0.4792, 0.7283, 0.7146]], "relaxed_in": "r²SCAN+rVV10", "starting_structure": "a measured one from the Crystallography Open Database"}, "ground_state": {"method": "r²SCAN+rVV10", "program": "dft", "energy_above_hull_meV_per_atom": 505, "magnetic_order": "none"}, "notes_on_the_results": {"notes": ["The valence band comes within 0.02 eV of its top at a point near k = (0.5, 0.25, 0.42) too.", "Holes, whose edge lies at the zone-boundary point k = (0.5, 0.5, 0): 140 mₑ at 4° from a, 1300 at 8° from the normal to the ac plane and 5000 at 14° from c, with a harmonic mean of 380. Their band comes within 0.02 eV of that edge at a point near k = (0.5, 0.25, 0.42), where the gap counts as direct. Their density-of-states mass, with all bands and valleys, is 17.5 mₑ. At the edge's own wavevector, the next band lies 0.29 eV lower. Among the states within 0.1 eV of the edge, that vertical distance falls to about 0.24 eV.", "HSE06 puts the valence top at Γ, so the holes' masses may differ from these.", "The remaining notes are on the crystal's structure and ground state.", "Its volume ends 7% smaller than in the measured structure from which it began. The calculation leaves out thermal and zero-point expansion."], "on_the_method": {"known_error": "We have no test on bands as narrow as its electrons' and holes', whose masses depend strongly on the functional, and whose real carriers often hop as small polarons."}}, "run_times": {"this_property": ["r²SCAN+rVV10 single point with band energies, 5 runs (76 atoms, 18 k-points): from 13 s (bands at 2 k-points) to 2.0 min (bands at 320 k-points) on 16 vCPUs (AMD EPYC), summing to 5.8 min.", "BoltzTraP2, band interpolation and Boltzmann transport (76 atoms, 7 bands, 227 irreducible k-points): 3 s on 4 vCPUs (AMD EPYC).", "Together these used 94 vCPU-minutes."]}}